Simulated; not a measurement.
{"material": "amorphous Si₀.₈Sm₀.₂O₁.₉ on GaN", "family": "amorphous insulators on GaN and silicon carbide", "design": {"channel": "GaN", "host": "Si", "guest": "Sm", "share": 0.2, "nitrogen": 0}, "what": "band alignment of amorphous Si₀.₈Sm₀.₂O₁.₉ on GaN(0001)", "method": "The line-up is the mean of 10 stacks in r²SCAN, and the insulator's edges are the median of 6 vibrating cells in dielectric-dependent PBE0. All were quenched with the learned potential PET-MAD. The channel's edges are HSE06's, with spin–orbit coupling. The code is our DFT code, but for the channel's lattice and spin–orbit shift and the permittivity, which are VASP's. The interfaces are abrupt, with no interlayer. A stack has a gap if r²SCAN gives it over 0.3 eV at its one k-point. The others are averaged in, and the barriers are unsound if they are the majority. The optical permittivity is from r²SCAN in VASP.", "check_against_measurements": {"summary": "Barriers for holes were compared with 18 photoemission values from three groups, mostly of simple oxides on GaN. A change of insulator within one group's values was 0.63 eV off, against 1.03 eV for predicting no change, but among the metal oxides alone it was hardly better than predicting no change. Barriers for electrons failed the same check (1.6 eV off, no better than no change), and oxynitrides, the interface's own dipole and the other properties are unchecked.", "properties": {"barrier for holes": {"bar": "missed, with an error in a change of 0.63 eV, where 0.5 was allowed and predicting no change gives 1.03", "least_change_taken_as_resolved": "0.65 eV"}}, "failed": {"barrier for electrons": "an error in a change of 1.63 eV, against a bar of 0.50 and 1.60 for predicting no change"}}, "known_limit": "Against 12 measured cases on GaN and SiC, ten of this method's conduction edges were within about 0.8 eV, as often high as low. MgO's was about 3 eV too low, and that of an oxide of Al and Ti 1.5 eV too high. So a change in the barrier for electrons between insulators was no better than predicting none. Where our DFT code holds a lanthanide's 4f shell in the core, it uses pslibrary's PAW files with an added f projector. That projector was set by agreement with VASP, so a repeat in VASP isn't wholly independent.", "caveats": ["The learned potential treated Sm as Y. DFT has Sm with its 4f shell in the core, so the edges leave out any 4f levels.", "By our own rule, a cell is partly crystallised if its cations' strongest Bragg peak is over half a perfect crystal's. Glassy ones have 0.15 to 0.4 of it, and some lie between.", "The hybrid's gaps of these glasses can miss those of real films by about 2 eV either way. Silica's is 9.9 eV against a measured 8.9 (Afanas'ev and Stesmans, 2000), and MgO's barriers on GaN are 2.3 eV for holes and 0.1 for electrons, against a measured 1.2 and 2.8 (Supardan and colleagues, 2019)."], "against_photoemission": "This very pair wasn't compared. In the check's SiO₂ on GaN, the barrier for holes is within 0.1 eV of the median of 2 series of measurements (whose values span 1.2 eV). This design may miss by another amount.", "percent_of_stacks_with_a_gap": 90.0, "channel_gap_ev": 3.154, "values": {"electron_barrier_ev": 3.711, "hole_barrier_ev": 1.326, "insulator_gap_ev": 8.192, "density_g_cm3": 3.104, "optical_permittivity": 2.392}, "standard_errors_of_sampling": {"electron_barrier_ev": 0.192, "hole_barrier_ev": 0.206, "insulator_gap_ev": 0.089, "density_g_cm3": 0.018, "optical_permittivity": 0.012}, "partly_crystallised_but_counted_with_the_rest": {"stacks": "0 of 10", "cells_of_the_glass": "0 of 6"}, "definitions": "The barrier for holes is the channel's valence edge less the insulator's, and that for electrons is the insulator's conduction edge less the channel's. By our own rule, the glass's valence edge passes over one filled level for every 20 anions, which in oxides usually puts it 0.2 to 0.7 eV under the highest, and with nitrogen can put it further. Its conduction edge passes over up to as many empty levels that are spread over fewer than ten atoms.", "run_times": ["r²SCAN and HSE06 on the channel's crystal in our DFT code (4 atoms): 11 s on 16 vCPUs (Intel Xeon).", "melt, quench and vibrations of the glass with PET-MAD, 6 runs (116 atoms): 2,537 to 2,732 s each on 4 vCPUs (AMD EPYC).", "r²SCAN relaxation of the glass in our DFT code, 6 runs (116 atoms): 136 to 487 s each on 16 vCPUs (AMD EPYC, Intel Xeon).", "levels of the glass in our DFT code, once with HSE06 and twice with dielectric-dependent PBE0, 6 runs (116 atoms): 236 to 790 s each on 16 vCPUs (AMD EPYC, Intel Xeon).", "melt and quench of the insulator on the channel with PET-MAD, 10 runs (293 atoms): 911 to 1,542 s each on 16 vCPUs (AMD EPYC, Intel Xeon).", "r²SCAN relaxation of the stack in our DFT code, 10 runs (383 atoms): 429 to 1,152 s each on 16 vCPUs (AMD EPYC, Intel Xeon)."]}